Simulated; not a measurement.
{"material": "amorphous HfO₂ on Ga₂AsSb", "family": "amorphous insulators on silicon, germanium and other cubic channels", "design": {"channel": "Ga2AsSb", "host": "Hf", "guest": null, "share": 0.3, "nitrogen": 0}, "what": "one periodic stack of amorphous HfO₂ and Ga₂AsSb(001), with two interfaces", "formula": "Ga48Hf46As20O104Sb20", "method": "A stack is periodic, with two abrupt interfaces on Ga₂AsSb(001), and has no native oxide, interlayer, hydrogen or fixed charge. Both of the channel's faces end in Ga. The insulator has just enough extra anions to take the electrons of the faces' cut bonds. The channel is an unstrained, ordered cell of eight atoms, and not a random alloy. The insulator was melted and quenched between the faces by the learned potential PET-MAD, with every mass set to 25 u, under restraints that keep the channel whole, its back bonds free of anions, the anions apart and the film unpolarised. Then r²SCAN relaxed it for up to about eight steps at one k-point, with the channel's inner planes held, and lined up the two sides by the potentials at their atoms. The insulator's edges are medians over 6 cells of the glass alone, which PET-MAD quenched and r²SCAN relaxed. They are from PBE0 with 1/ε∞ of exact exchange, in one snapshot of PET-MAD's zero-point and 300 K vibrations. The channel's edges are HSE06's at r²SCAN's lattice, with the valence edge raised as spin–orbit coupling raises r²SCAN's. The code is our DFT code, but for the channel's lattice and spin–orbit shift and the glass's ε∞, which are VASP's.", "check_against_measurements": {"summary": "This method failed its check, against internal photoemission from one group on 12 channels and photoemission from seven groups on silicon. Between channels, a change in the insulator's conduction edge over the channel's valence edge was 0.68 eV off (root mean square), where 0.5 was allowed and predicting no change gives 0.70. A change of insulator was 0.69 eV off for electrons, against 0.64, and 0.87 for holes, against 0.92. Without silica, both were about twice as far off as predicting no change. Against internal photoemission, the conduction edges of insulators other than silica lay 0.5 eV too low on silicon, on average, and 0.5 eV too high on germanium. Barriers for holes were 0.7 eV too high on average, and Al₂O₃'s and HfO₂'s on silicon 0.9 to 2.3 eV too high. Nine of the alloy channels weren't compared, SiGe among them. The channel's gap, which the barrier for electrons subtracts, is unchecked, as are the density, the permittivity and the bonds.", "properties": {}}, "caveats": ["The potential feels no long-range field, and it sets where the ions near the interface end up, and so the interface's dipole. Melting eight pairs again in r²SCAN moved their mean barriers by up to 0.7 eV, and the standard errors leave that out.", "A stack has a gap if r²SCAN gives it over 0.3 eV at its one k-point. The others are averaged in, and the mean is unsound if they are the majority.", "By our own rule, a cell is partly crystallised if its cations' strongest Bragg peak is over half a perfect crystal's. Glassy ones have 0.15 to 0.4 of it, and some lie between.", "The hybrid's gaps of these glasses can miss those of real films by about 2 eV either way. Silica's is 9.9 eV against a measured 8.9 (Afanas'ev and Stesmans, 2000)."], "this_stack": {"electron_barrier_ev": 2.482, "hole_barrier_ev": 3.345, "r2scan_gap_at_one_k_point_ev": 1.282}, "mean_of_all_stacks": {"electron_barrier_ev": 2.563, "hole_barrier_ev": 3.264, "percent_with_a_gap": 100.0}, "partly_crystallised": false, "strongest_bragg_peak_of_the_cations": 0.267, "mean_atom_of_the_channel_faces": {"bonds_to_insulator_anions": 2.0, "bonds_to_insulator_cations": 0.125, "bonds_along_the_face": 0.0, "share_with_under_four_bonds": 0.062}, "largest_force_left_ev_angstrom": 0.067, "quench_ps": 13.8, "structure_from_learned_potential": {"lattice_angstrom": [[11.814, 0.0, 0.0], [0.0, 11.814, 0.0], [0.0, 0.0, 32.158]], "sites_fractional": [["Ga", 0.0633, 0.0236, 0.4545], ["Ga", 0.223, 0.2738, 0.4592], ["Ga", 0.9447, 0.4707, 0.461], ["Ga", 0.2774, 0.7586, 0.4634], ["Ga", 0.4437, 0.0067, 0.4748], ["Ga", 0.7462, 0.2605, 0.4517], ["Ga", 0.5593, 0.5223, 0.464], ["Ga", 0.7384, 0.7597, 0.4472], ["As", 0.1053, 0.3847, 0.414], ["Sb", 0.3714, 0.1463, 0.4177], ["As", 0.1477, 0.8715, 0.4132], ["Sb", 0.3874, 0.6126, 0.4191], ["As", 0.6284, 0.3824, 0.4101], ["Sb", 0.8792, 0.1114, 0.4146], ["As", 0.6052, 0.8863, 0.4143], ["Sb", 0.8805, 0.6297, 0.4092], ["Ga", 0.0033, 0.2458, 0.3681], ["Ga", 0.2506, 0.0069, 0.3679], ["Ga", 0.0189, 0.756, 0.3671], ["Ga", 0.2386, 0.5, 0.37], ["Ga", 0.5125, 0.2527, 0.3674], ["Ga", 0.7356, 0.9941, 0.3688], ["Ga", 0.5075, 0.7488, 0.3691], ["Ga", 0.7451, 0.5052, 0.365], ["As", 0.125, 0.125, 0.3214], ["Sb", 0.375, 0.375, 0.3214], ["As", 0.125, 0.625, 0.3214], ["Sb", 0.375, 0.875, 0.3214], ["As", 0.625, 0.125, 0.3214], ["Sb", 0.875, 0.375, 0.3214], ["As", 0.625, 0.625, 0.3214], ["Sb", 0.875, 0.875, 0.3214], ["Ga", 0.0087, 0.0, 0.2755], ["Ga", 0.2413, 0.25, 0.2755], ["Ga", 0.0087, 0.5, 0.2755], ["Ga", 0.2413, 0.75, 0.2755], ["Ga", 0.5087, 0.0, 0.2755], ["Ga", 0.7413, 0.25, 0.2755], ["Ga", 0.5087, 0.5, 0.2755], ["Ga", 0.7413, 0.75, 0.2755], ["As", 0.125, 0.375, 0.2296], ["Sb", 0.375, 0.125, 0.2296], ["As", 0.125, 0.875, 0.2296], ["Sb", 0.375, 0.625, 0.2296], ["As", 0.625, 0.375, 0.2296], ["Sb", 0.875, 0.125, 0.2296], ["As", 0.625, 0.875, 0.2296], ["Sb", 0.875, 0.625, 0.2296], ["Ga", 0.0087, 0.25, 0.1837], ["Ga", 0.2413, 0.0, 0.1837], ["Ga", 0.0087, 0.75, 0.1837], ["Ga", 0.2413, 0.5, 0.1837], ["Ga", 0.5087, 0.25, 0.1837], ["Ga", 0.7413, 0.0, 0.1837], ["Ga", 0.5087, 0.75, 0.1837], ["Ga", 0.7413, 0.5, 0.1837], ["As", 0.125, 0.125, 0.1378], ["Sb", 0.375, 0.375, 0.1378], ["As", 0.125, 0.625, 0.1378], ["Sb", 0.375, 0.875, 0.1378], ["As", 0.625, 0.125, 0.1378], ["Sb", 0.875, 0.375, 0.1378], ["As", 0.625, 0.625, 0.1378], ["Sb", 0.875, 0.875, 0.1378], ["Ga", 0.0034, 0.0085, 0.091], ["Ga", 0.2362, 0.2545, 0.0901], ["Ga", 0.013, 0.5006, 0.0892], ["Ga", 0.2363, 0.7481, 0.0917], ["Ga", 0.5103, 0.006, 0.0931], ["Ga", 0.7438, 0.246, 0.0894], ["Ga", 0.5132, 0.5007, 0.0907], ["Ga", 0.7355, 0.7489, 0.0929], ["As", 0.1328, 0.3819, 0.0393], ["Sb", 0.3832, 0.1368, 0.0475], ["As", 0.1171, 0.8775, 0.0488], ["Sb", 0.375, 0.6252, 0.046], ["As", 0.6336, 0.3779, 0.0435], ["Sb", 0.8771, 0.1288, 0.0381], ["As", 0.6251, 0.8811, 0.0486], ["Sb", 0.8674, 0.625, 0.0466], ["Ga", 0.0095, 0.2672, 0.9912], ["Ga", 0.2679, 0.9793, 0.0123], ["Ga", 0.9738, 0.7787, 0.0039], ["Ga", 0.2865, 0.4867, 0.9917], ["Ga", 0.4969, 0.2789, 0.9988], ["Ga", 0.7626, 0.9652, 0.9985], ["Ga", 0.4849, 0.7811, 0.0059], ["Ga", 0.7849, 0.4672, 0.9965], ["O", 0.2135, 0.3368, 0.8013], ["O", 0.1911, 0.8798, 0.573], ["Hf", 0.8839, 0.18, 0.8546], ["Hf", 0.5213, 0.3667, 0.756], ["O", 0.1328, 0.1542, 0.4785], ["O", 0.2609, 0.8808, 0.7097], ["O", 0.9737, 0.8099, 0.8998], ["O", 0.9459, 0.8193, 0.5664], ["Hf", 0.2665, 0.2359, 0.6851], ["O", 0.5618, 0.5064, 0.7149], ["O", 0.75, 0.5151, 0.9408], ["O", 0.9976, 0.5263, 0.891], ["O", 0.0572, 0.9744, 0.5097], ["Hf", 0.4306, 0.6139, 0.6193], ["O", 0.8741, 0.0701, 0.8988], ["O", 0.3982, 0.1699, 0.6523], ["O", 0.1128, 0.5203, 0.791], ["O", 0.2862, 0.6078, 0.7287], ["O", 0.7863, 0.1814, 0.592], ["O", 0.5875, 0.4752, 0.5191], ["O", 0.6043, 0.2937, 0.6295], ["Hf", 0.8022, 0.7759, 0.5999], ["Hf", 0.3013, 0.8965, 0.9269], ["Hf", 0.6403, 0.637, 0.9205], ["O", 0.6101, 0.6519, 0.7903], ["O", 0.3042, 0.4819, 0.8589], ["O", 0.9946, 0.3027, 0.5502], ["O", 0.3615, 0.2039, 0.9167], ["O", 0.6676, 0.859, 0.6315], ["Hf", 0.9323, 0.9499, 0.7865], ["Hf", 0.7331, 0.7251, 0.8306], ["Hf", 0.0548, 0.9011, 0.6045], ["O", 0.4855, 0.5915, 0.8965], ["O", 0.2322, 0.0309, 0.9598], ["Hf", 0.3951, 0.958, 0.7393], ["O", 0.0986, 0.8467, 0.661], ["O", 0.0015, 0.4352, 0.6318], ["O", 0.2573, 0.3339, 0.6315], ["Hf", 0.4422, 0.8202, 0.8186], ["Hf", 0.6661, 0.0039, 0.8098], ["Hf", 0.5212, 0.5318, 0.8339], ["O", 0.4491, 0.9715, 0.9237], ["O", 0.4207, 0.02, 0.5326], ["Hf", 0.0507, 0.6838, 0.8017], ["O", 0.1851, 0.9791, 0.8877], ["O", 0.9018, 0.1142, 0.5208], ["O", 0.5064, 0.3757, 0.8723], ["Hf", 0.5632, 0.3918, 0.5758], ["O", 0.4172, 0.4761, 0.7838], ["O", 0.3783, 0.8694, 0.4827], ["Hf", 0.6475, 0.4198, 0.6706], ["Hf", 0.9971, 0.4655, 0.5693], ["O", 0.2414, 0.1327, 0.8378], ["Hf", 0.289, 0.3537, 0.5644], ["O", 0.5664, 0.0641, 0.6109], ["O", 0.8321, 0.849, 0.478], ["Hf", 0.169, 0.9799, 0.8248], ["O", 0.7047, 0.6806, 0.5639], ["O", 0.221, 0.7409, 0.9263], ["O", 0.4083, 0.4794, 0.5785], ["O", 0.1473, 0.1198, 0.6799], ["Hf", 0.7438, 0.0332, 0.6106], ["O", 0.4476, 0.7934, 0.7537], ["O", 0.7583, 0.9288, 0.5618], ["Hf", 0.1118, 0.9739, 0.706], ["O", 0.0483, 0.8517, 0.8188], ["O", 0.7, 0.9788, 0.9445], ["O", 0.8743, 0.8729, 0.9735], ["O", 0.9776, 0.3243, 0.8638], ["O", 0.5795, 0.2067, 0.9598], ["O", 0.7483, 0.4099, 0.5651], ["O", 0.7988, 0.4728, 0.6802], ["O", 0.7125, 0.0536, 0.6753], ["O", 0.4935, 0.9829, 0.6882], ["Hf", 0.749, 0.5562, 0.5296], ["O", 0.1981, 0.3208, 0.8905], ["Hf", 0.8907, 0.9377, 0.5221], ["O", 0.4441, 0.7541, 0.5866], ["O", 0.3115, 0.1103, 0.7407], ["O", 0.4037, 0.6589, 0.8263], ["O", 0.4866, 0.2376, 0.7995], ["O", 0.3654, 0.8141, 0.875], ["Hf", 0.2531, 0.4631, 0.7563], ["O", 0.7357, 0.7627, 0.8956], ["O", 0.6047, 0.85, 0.8333], ["O", 0.0296, 0.6643, 0.9721], ["Hf", 0.8137, 0.2551, 0.5386], ["O", 0.8963, 0.5999, 0.5958], ["O", 0.9432, 0.9295, 0.7205], ["O", 0.2706, 0.5201, 0.9352], ["O", 0.5157, 0.9975, 0.7823], ["O", 0.5778, 0.5148, 0.6244], ["O", 0.8419, 0.7319, 0.6608], ["O", 0.6828, 0.6257, 0.4751], ["O", 0.9835, 0.0803, 0.8211], ["Hf", 0.7884, 0.8982, 0.6942], ["O", 0.8979, 0.3697, 0.9665], ["O", 0.0715, 0.6039, 0.6769], ["O", 0.2761, 0.6078, 0.6436], ["Hf", 0.3172, 0.6432, 0.885], ["Hf", 0.1921, 0.717, 0.6984], ["Hf", 0.3211, 0.2088, 0.7919], ["Hf", 0.6207, 0.2722, 0.8444], ["O", 0.6804, 0.5803, 0.8593], ["O", 0.4491, 0.2679, 0.5657], ["Hf", 0.8757, 0.4155, 0.9068], ["O", 0.9261, 0.5365, 0.516], ["O", 0.3078, 0.9178, 0.7991], ["O", 0.2619, 0.7211, 0.5179], ["O", 0.3564, 0.8605, 0.9885], ["O", 0.1025, 0.0067, 0.7658], ["Hf", 0.8393, 0.9053, 0.9072], ["O", 0.0804, 0.2051, 0.9476], ["Hf", 0.9117, 0.5775, 0.6573], ["O", 0.6857, 0.2163, 0.5022], ["O", 0.3999, 0.3816, 0.9725], ["O", 0.0923, 0.7388, 0.7465], ["O", 0.8118, 0.9091, 0.8376], ["O", 0.1614, 0.476, 0.5779], ["Hf", 0.3959, 0.1077, 0.5853], ["Hf", 0.0738, 0.1424, 0.5407], ["O", 0.761, 0.3089, 0.88], ["O", 0.7666, 0.964, 0.7611], ["O", 0.749, 0.1638, 0.8149], ["O", 0.1521, 0.6425, 0.8558], ["O", 0.3588, 0.3183, 0.7346], ["O", 0.0337, 0.059, 0.5909], ["Hf", 0.5708, 0.075, 0.9244], ["Hf", 0.5581, 0.684, 0.7302], ["O", 0.5703, 0.7159, 0.9659], ["O", 0.3736, 0.9504, 0.6082], ["Hf", 0.5018, 0.8749, 0.6383], ["O", 0.6013, 0.2798, 0.7087], ["Hf", 0.3362, 0.8478, 0.5481], ["O", 0.2628, 0.3529, 0.5051], ["Hf", 0.1357, 0.4363, 0.8504], ["Hf", 0.2036, 0.1489, 0.9117], ["Hf", 0.3586, 0.3733, 0.9085], ["O", 0.8451, 0.3611, 0.4799], ["Hf", 0.1645, 0.4728, 0.6472], ["O", 0.4828, 0.7209, 0.668], ["Hf", 0.5646, 0.1484, 0.6674], ["O", 0.6281, 0.4048, 0.8027], ["O", 0.5949, 0.1057, 0.8642], ["O", 0.8833, 0.6874, 0.8052], ["Hf", 0.0632, 0.6803, 0.914], ["O", 0.8726, 0.9343, 0.6353], ["O", 0.6822, 0.7812, 0.7176], ["O", 0.1793, 0.391, 0.7034], ["O", 0.24, 0.1785, 0.5666]]}, "structure_after_r2scan": {"lattice_angstrom": [[11.814, 0.0, 0.0], [0.0, 11.814, 0.0], [0.0, 0.0, 32.158]], "sites_fractional": [["Ga", 0.0573, 0.0221, 0.4545], ["Ga", 0.2186, 0.2713, 0.4592], ["Ga", 0.9419, 0.4699, 0.4619], ["Ga", 0.2718, 0.7555, 0.4631], ["Ga", 0.4406, 0.0014, 0.4745], ["Ga", 0.7412, 0.262, 0.4521], ["Ga", 0.5519, 0.5181, 0.4631], ["Ga", 0.7333, 0.7573, 0.4466], ["As", 0.1007, 0.3838, 0.4143], ["Sb", 0.3705, 0.1458, 0.4187], ["As", 0.1442, 0.8712, 0.4134], ["Sb", 0.3831, 0.6114, 0.4188], ["As", 0.6246, 0.3818, 0.4094], ["Sb", 0.876, 0.1138, 0.4157], ["As", 0.6, 0.8869, 0.4153], ["Sb", 0.8785, 0.629, 0.4098], ["Ga", 0.0012, 0.244, 0.3679], ["Ga", 0.25, 0.0064, 0.3683], ["Ga", 0.0176, 0.7545, 0.3671], ["Ga", 0.2364, 0.4984, 0.3698], ["Ga", 0.5104, 0.2503, 0.367], ["Ga", 0.7345, 0.9937, 0.3693], ["Ga", 0.5051, 0.7473, 0.3691], ["Ga", 0.7444, 0.5041, 0.3651], ["As", 0.125, 0.125, 0.3214], ["Sb", 0.375, 0.375, 0.3214], ["As", 0.125, 0.625, 0.3214], ["Sb", 0.375, 0.875, 0.3214], ["As", 0.625, 0.125, 0.3214], ["Sb", 0.875, 0.375, 0.3214], ["As", 0.625, 0.625, 0.3214], ["Sb", 0.875, 0.875, 0.3214], ["Ga", 0.0087, 0.0, 0.2755], ["Ga", 0.2413, 0.25, 0.2755], ["Ga", 0.0087, 0.5, 0.2755], ["Ga", 0.2413, 0.75, 0.2755], ["Ga", 0.5087, 0.0, 0.2755], ["Ga", 0.7413, 0.25, 0.2755], ["Ga", 0.5087, 0.5, 0.2755], ["Ga", 0.7413, 0.75, 0.2755], ["As", 0.125, 0.375, 0.2296], ["Sb", 0.375, 0.125, 0.2296], ["As", 0.125, 0.875, 0.2296], ["Sb", 0.375, 0.625, 0.2296], ["As", 0.625, 0.375, 0.2296], ["Sb", 0.875, 0.125, 0.2296], ["As", 0.625, 0.875, 0.2296], ["Sb", 0.875, 0.625, 0.2296], ["Ga", 0.0087, 0.25, 0.1837], ["Ga", 0.2413, 0.0, 0.1837], ["Ga", 0.0087, 0.75, 0.1837], ["Ga", 0.2413, 0.5, 0.1837], ["Ga", 0.5087, 0.25, 0.1837], ["Ga", 0.7413, 0.0, 0.1837], ["Ga", 0.5087, 0.75, 0.1837], ["Ga", 0.7413, 0.5, 0.1837], ["As", 0.125, 0.125, 0.1378], ["Sb", 0.375, 0.375, 0.1378], ["As", 0.125, 0.625, 0.1378], ["Sb", 0.375, 0.875, 0.1378], ["As", 0.625, 0.125, 0.1378], ["Sb", 0.875, 0.375, 0.1378], ["As", 0.625, 0.625, 0.1378], ["Sb", 0.875, 0.875, 0.1378], ["Ga", 0.0036, 0.0075, 0.0911], ["Ga", 0.2362, 0.2543, 0.0905], ["Ga", 0.0124, 0.5011, 0.0894], ["Ga", 0.2364, 0.7468, 0.0918], ["Ga", 0.5099, 0.0066, 0.0934], ["Ga", 0.7443, 0.2449, 0.0895], ["Ga", 0.513, 0.5008, 0.091], ["Ga", 0.7343, 0.7486, 0.0928], ["As", 0.1324, 0.3814, 0.0393], ["Sb", 0.3819, 0.1354, 0.0477], ["As", 0.116, 0.8751, 0.0487], ["Sb", 0.374, 0.623, 0.0459], ["As", 0.6335, 0.3775, 0.044], ["Sb", 0.8759, 0.1256, 0.038], ["As", 0.6234, 0.8808, 0.0483], ["Sb", 0.8644, 0.6224, 0.0466], ["Ga", 0.0094, 0.2628, 0.9925], ["Ga", 0.2682, 0.9766, 0.013], ["Ga", 0.9716, 0.7754, 0.0044], ["Ga", 0.2846, 0.4837, 0.9922], ["Ga", 0.4964, 0.2762, 0.9999], ["Ga", 0.7615, 0.9628, 0.9982], ["Ga", 0.4848, 0.7777, 0.0062], ["Ga", 0.7852, 0.4628, 0.9965], ["O", 0.2138, 0.3335, 0.8028], ["O", 0.1867, 0.8743, 0.573], ["Hf", 0.8828, 0.1756, 0.8541], ["Hf", 0.5174, 0.3628, 0.7563], ["O", 0.1274, 0.1525, 0.4786], ["O", 0.2554, 0.8755, 0.7113], ["O", 0.9698, 0.8035, 0.9009], ["O", 0.9424, 0.8145, 0.5663], ["Hf", 0.2622, 0.2302, 0.6858], ["O", 0.556, 0.5014, 0.7152], ["O", 0.7501, 0.5106, 0.9408], ["O", 0.995, 0.5212, 0.8923], ["O", 0.0536, 0.9712, 0.5096], ["Hf", 0.4237, 0.6099, 0.6195], ["O", 0.8716, 0.0656, 0.8979], ["O", 0.3936, 0.1642, 0.653], ["O", 0.1113, 0.5153, 0.792], ["O", 0.284, 0.602, 0.7291], ["O", 0.7777, 0.1745, 0.5918], ["O", 0.5806, 0.4683, 0.5181], ["O", 0.5988, 0.2897, 0.6295], ["Hf", 0.7991, 0.7674, 0.5996], ["Hf", 0.2995, 0.8931, 0.9279], ["Hf", 0.6392, 0.6324, 0.9209], ["O", 0.6056, 0.6474, 0.7901], ["O", 0.3071, 0.4773, 0.8597], ["O", 0.9871, 0.2986, 0.5507], ["O", 0.3634, 0.199, 0.9168], ["O", 0.6618, 0.8512, 0.6306], ["Hf", 0.9291, 0.9396, 0.7867], ["Hf", 0.7281, 0.7204, 0.8304], ["Hf", 0.0507, 0.8956, 0.6044], ["O", 0.4831, 0.5861, 0.898], ["O", 0.2324, 0.0295, 0.9605], ["Hf", 0.3908, 0.9531, 0.7396], ["O", 0.0963, 0.8404, 0.6609], ["O", 0.9952, 0.4302, 0.6332], ["O", 0.2534, 0.329, 0.6327], ["Hf", 0.4377, 0.8172, 0.8196], ["Hf", 0.6631, 0.9991, 0.81], ["Hf", 0.5162, 0.5265, 0.8347], ["O", 0.4489, 0.9667, 0.9258], ["O", 0.4181, 0.0159, 0.5327], ["Hf", 0.0478, 0.6779, 0.803], ["O", 0.1846, 0.9761, 0.8883], ["O", 0.8964, 0.1101, 0.5207], ["O", 0.5077, 0.3704, 0.8734], ["Hf", 0.557, 0.3892, 0.5757], ["O", 0.4137, 0.4724, 0.7841], ["O", 0.3713, 0.8669, 0.4825], ["Hf", 0.641, 0.415, 0.6708], ["Hf", 0.9906, 0.4615, 0.5709], ["O", 0.2344, 0.1306, 0.8378], ["Hf", 0.2836, 0.3496, 0.5649], ["O", 0.5609, 0.0579, 0.611], ["O", 0.8275, 0.8455, 0.4781], ["Hf", 0.1634, 0.9771, 0.8257], ["O", 0.7075, 0.6701, 0.5623], ["O", 0.218, 0.7387, 0.9269], ["O", 0.4019, 0.4763, 0.5783], ["O", 0.1432, 0.1144, 0.6808], ["Hf", 0.7379, 0.0252, 0.6103], ["O", 0.4421, 0.7893, 0.7547], ["O", 0.7546, 0.9219, 0.5616], ["Hf", 0.1065, 0.9676, 0.7062], ["O", 0.0471, 0.8444, 0.8203], ["O", 0.6978, 0.9763, 0.9444], ["O", 0.8729, 0.8701, 0.9734], ["O", 0.979, 0.3178, 0.8647], ["O", 0.579, 0.2028, 0.9611], ["O", 0.7427, 0.4062, 0.5653], ["O", 0.7917, 0.4683, 0.6801], ["O", 0.7062, 0.046, 0.6752], ["O", 0.4874, 0.9768, 0.6885], ["Hf", 0.7442, 0.5464, 0.5263], ["O", 0.1992, 0.3183, 0.8924], ["Hf", 0.8871, 0.9325, 0.522], ["O", 0.4382, 0.7492, 0.5867], ["O", 0.3071, 0.1055, 0.7414], ["O", 0.4011, 0.6559, 0.8274], ["O", 0.4834, 0.2334, 0.8005], ["O", 0.3659, 0.8103, 0.8766], ["Hf", 0.2489, 0.4578, 0.7567], ["O", 0.7328, 0.7582, 0.8954], ["O", 0.601, 0.8457, 0.8331], ["O", 0.0295, 0.6601, 0.9733], ["Hf", 0.8085, 0.25, 0.5391], ["O", 0.8987, 0.6001, 0.5983], ["O", 0.9387, 0.9212, 0.7205], ["O", 0.2686, 0.5177, 0.9357], ["O", 0.5121, 0.9943, 0.7827], ["O", 0.5699, 0.5107, 0.6252], ["O", 0.8355, 0.7273, 0.6617], ["O", 0.6748, 0.6216, 0.4737], ["O", 0.9804, 0.0712, 0.8212], ["Hf", 0.7835, 0.8915, 0.6941], ["O", 0.8974, 0.3654, 0.9678], ["O", 0.0666, 0.5976, 0.679], ["O", 0.2698, 0.6016, 0.6445], ["Hf", 0.3157, 0.64, 0.8863], ["Hf", 0.1885, 0.7112, 0.699], ["Hf", 0.319, 0.2039, 0.7925], ["Hf", 0.6205, 0.2681, 0.8444], ["O", 0.6752, 0.5768, 0.8593], ["O", 0.4435, 0.2643, 0.5665], ["Hf", 0.8759, 0.4087, 0.9079], ["O", 0.9234, 0.535, 0.5174], ["O", 0.304, 0.9159, 0.8008], ["O", 0.2585, 0.7166, 0.5178], ["O", 0.3538, 0.8556, 0.9891], ["O", 0.0975, 0.997, 0.766], ["Hf", 0.8359, 0.9004, 0.9075], ["O", 0.0798, 0.2028, 0.9483], ["Hf", 0.9071, 0.5734, 0.6591], ["O", 0.6808, 0.2152, 0.5024], ["O", 0.398, 0.3783, 0.9734], ["O", 0.09, 0.7315, 0.7478], ["O", 0.8085, 0.9029, 0.8376], ["O", 0.1547, 0.4696, 0.5794], ["Hf", 0.3903, 0.1033, 0.5852], ["Hf", 0.0682, 0.1387, 0.5405], ["O", 0.7613, 0.304, 0.8797], ["O", 0.7626, 0.9564, 0.7613], ["O", 0.7473, 0.159, 0.8147], ["O", 0.151, 0.6351, 0.8572], ["O", 0.3547, 0.3129, 0.7355], ["O", 0.0294, 0.053, 0.5905], ["Hf", 0.5674, 0.0728, 0.9248], ["Hf", 0.5504, 0.6789, 0.7305], ["O", 0.5738, 0.7125, 0.9667], ["O", 0.3684, 0.9463, 0.6082], ["Hf", 0.4963, 0.8704, 0.6382], ["O", 0.5955, 0.2747, 0.7089], ["Hf", 0.3319, 0.8432, 0.5477], ["O", 0.2556, 0.3486, 0.506], ["Hf", 0.1372, 0.4313, 0.8517], ["Hf", 0.2035, 0.1456, 0.9124], ["Hf", 0.3602, 0.3692, 0.9096], ["O", 0.8341, 0.3675, 0.4809], ["Hf", 0.1581, 0.4664, 0.6482], ["O", 0.4744, 0.7172, 0.6685], ["Hf", 0.5605, 0.1444, 0.667], ["O", 0.6249, 0.4002, 0.8027], ["O", 0.5932, 0.1018, 0.8645], ["O", 0.8803, 0.6845, 0.8052], ["Hf", 0.0612, 0.6754, 0.9153], ["O", 0.8679, 0.9281, 0.6353], ["O", 0.6739, 0.7757, 0.7173], ["O", 0.1746, 0.3845, 0.7044], ["O", 0.2343, 0.1744, 0.5671]]}, "definitions": "The barrier for holes is the channel's valence edge less the insulator's, and that for electrons is the insulator's conduction edge less the channel's. By our own rule, the glass's valence edge passes over one filled level for every 20 anions, which in oxides usually puts it 0.2 to 0.7 eV under the highest, and with nitrogen can put it further. Its conduction edge passes over up to as many empty levels that are spread over fewer than ten atoms.", "run_times": ["r²SCAN and HSE06 on the channel's crystal in our DFT code (8 atoms): 91 s on 16 vCPUs (AMD EPYC).", "melt, quench and vibrations of the glass with PET-MAD, 6 runs (99 atoms): 858 to 1,550 s each on 4 vCPUs (AMD EPYC, Intel Xeon).", "r²SCAN relaxation of the glass in our DFT code, 6 runs (99 atoms): 121 to 575 s each on 16 vCPUs (AMD EPYC, Intel Xeon).", "levels of the glass in our DFT code, once with HSE06 and twice with dielectric-dependent PBE0, 6 runs (99 atoms): 457 to 883 s each on 16 vCPUs (AMD EPYC, Intel Xeon).", "melt and quench of the insulator on the channel with PET-MAD, 10 runs (238 atoms): 566 to 1,304 s each on 16 vCPUs (AMD EPYC, Intel Xeon).", "r²SCAN relaxation of the stack in our DFT code, 10 runs (238 atoms): 305 to 1,353 s each on 16 vCPUs (AMD EPYC, Intel Xeon)."]}